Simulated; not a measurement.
{"formula": "CaPt2Si2", "space_group": "I4/mmm", "property": "orbital make-up of the electronic states", "method": {"name": "r²SCAN, with Löwdin's projections of the states", "program": "our DFT code", "known_error": "In our tests on 61 crystals, our DFT code and VASP agreed within 0.05 eV on a centre and 1 point on a share nine times in ten, but another choice of orbitals often changes a share by 10 to 60% of itself, and typically moves a centre by 0.1 eV, or by 0.3 for an early metal's d and 0.7 for a metal's p."}, "notes": ["Our DFT code projects the states on free atoms' orbitals, made orthogonal by Löwdin's method, and our own script averages over energy, so counts and shares are approximate.", "A shell's centre is the mean energy of the middle 80% of its filled states, over all its element's atoms, and its marks are the means around their 10% and 90% points. Its count includes its share of the bonds, so a formally empty shell has one too.", "Energies are from the Fermi level, and states are counted down to −12 eV, or −17 for Si 3p. A shell may have gaps between its marks, so its centre is a mean and needn't be a level. Weight in a distant band can pull a mark far out, and the centre too.", "Densities of states are of both spins, and are converged to about 5%, except beside narrow peaks and in dips. Those at the Fermi level are averaged over about 0.1 eV, so beside a steep edge they take in its tail.", "The rest of the states lies in shells that aren't named, such as most elements' outer s, or in no orbital, as between the atoms. Most metals' empty p shells aren't projected on, so their neighbours' counts and shares take in part of that weight.", "The empty d shell of Ca is projected on for the shares, and not for the counts.", "The d shell of Ca is wide enough to take in part of the neighbours' states, so its weight at the Fermi level can be too high.", "These states are calculated without spin–orbit coupling, which would split Pt 5d."], "caution": "The crystal's structure or ground state is in some doubt; see the notes after the results.", "structure": {"cell": {"a": 4.203, "c": 9.853}, "sites": [["Ca", "2a", 0, 0, 0], ["Pt", "4d", 0, 0.5, 0.25], ["Si", "4e", 0, 0, 0.3774]], "relaxed_in": "r²SCAN", "starting_structure": "a calculated one from the Alexandria database"}, "values": {"filled_shells": {"Pt 5d": {"electrons_per_atom": 9.1, "centre_eV": -4.34, "lower_mark_eV": -6.5, "upper_mark_eV": -2.1}, "Si 3p": {"electrons_per_atom": 3.1, "centre_eV": -4.27, "lower_mark_eV": -7.5, "upper_mark_eV": -0.7}}, "states_at_the_fermi_level_per_eV_per_atom": 0.47, "mean_states_per_eV_per_atom_in_ranges_from_the_fermi_level": {"−1.5 to 0 eV": 0.45, "−0.3 to 0 eV": 0.49, "0 to 0.3 eV": 0.49, "0 to 1.5 eV": 0.36}, "shares_at_the_fermi_level_percent": {"Pt 5d": 37, "Si 3p": 33, "Ca 3d": 14, "the rest": 15}, "states_at_the_fermi_level_per_eV_per_atom_of_its_element": {"Ca 3d": 0.34, "Pt 5d": 0.44, "Si 3p": 0.39}}, "ground_state": {"method": "r²SCAN", "program": "our DFT code", "energy_above_hull_meV_per_atom": 52, "magnetic_order": "none"}, "notes_on_the_results": {"notes": ["Within 1.5 eV of the Fermi level the density of states, per eV and atom and averaged over about 0.1 eV, is highest (0.58) at −0.40 eV. It stays above half of that from −1.73 to +0.83 eV, which reaches beyond those 1.5 eV. Within 1.5 eV of the Fermi level it is lowest (0.27) at +1.00 eV.", "The remaining notes are on the crystal's structure and ground state.", "The crystal lies 52 meV per atom above another structure of this formula, one built by analogy with a form of CaPt₂Ge₂, in space group P4/nmm."]}, "run_times": {"this_property": ["Our DFT code, r²SCAN single point with density of states, 2 runs (5 atoms, 9×9×9 k-mesh, 17×17×17 k-mesh for the density of states): 35 s to 1.8 min each on 4 vCPUs (Intel Xeon).", "Of these, the runs added for the analysis of the shells (methods run: r²SCAN) used 2.3 vCPU-minutes.", "Of these, the runs added for the analysis of the Fermi level (methods run: r²SCAN) used 7.1 vCPU-minutes.", "A calculation may also rest on runs that weren't added for it."]}}